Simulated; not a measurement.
{"formula": "Co3Ga16", "space_group": "Ccce", "property": "electric field gradients and quadrupole couplings", "method": {"name": "r²SCAN", "program": "dft", "known_error": "In our tests on 74 crystals, 83 quadrupole couplings of various elements lay typically 10% from the measured ones, and within 25% four times in five, though small ones can be far off."}, "notes": ["The gradients are for atoms at rest. Vzz is the tensor's principal value of largest size. A coupling is the size of eQVzz/h, for the isotope's tabulated quadrupole moment Q (Stone, IAEA, INDC(NDS)-0833, 2021). A site's number counts its element's sites in the structure's order.", "The remaining notes are on the crystal's structure and ground state.", "r²SCAN puts the magnetic metals Cr, Fe and Co too low in energy beside many of their compounds, so one that has been made can seem unstable, most of all where that element is among its competing phases."], "caution": "Some of these results are doubtful; see the notes after them.", "values": {"sites": {"Co1": {"Vzz_1e21_V_per_m2": -0.24, "asymmetry": 0.78, "isotope": "59Co", "quadrupole_coupling_size_MHz": 2.43, "highest_NQR_line_MHz": 0.487}, "Co2": {"Vzz_1e21_V_per_m2": -0.91, "asymmetry": 0.64, "isotope": "59Co", "quadrupole_coupling_size_MHz": 9.27, "highest_NQR_line_MHz": 1.9}, "Ga1": {"Vzz_1e21_V_per_m2": -12.0, "asymmetry": 0.53, "Vzz_axis": "along b (towards a neighbouring Co)", "isotope": "69Ga", "quadrupole_coupling_size_MHz": 49.5, "highest_NQR_line_MHz": 25.9}, "Ga2": {"Vzz_1e21_V_per_m2": -14.8, "asymmetry": 0.02, "Vzz_axis": "along b (towards a neighbouring Co)", "isotope": "69Ga", "quadrupole_coupling_size_MHz": 61.3, "highest_NQR_line_MHz": 30.6}, "Ga3": {"Vzz_1e21_V_per_m2": 2.24, "asymmetry": 0.69, "Vzz_axis": "towards a neighbouring Ga", "isotope": "69Ga", "quadrupole_coupling_size_MHz": 9.28, "highest_NQR_line_MHz": 4.99}, "Ga4": {"Vzz_1e21_V_per_m2": 4.76, "asymmetry": 0.23, "Vzz_axis": "at 72° to its shortest bond (to Ga)", "isotope": "69Ga", "quadrupole_coupling_size_MHz": 19.7, "highest_NQR_line_MHz": 9.92}, "Ga5": {"Vzz_1e21_V_per_m2": 7.81, "asymmetry": 0.34, "Vzz_axis": "at 85° to its shortest bond (to Co)", "isotope": "69Ga", "quadrupole_coupling_size_MHz": 32.3, "highest_NQR_line_MHz": 16.5}}}, "structure": {"origin_choice": 2, "cell": {"a": 6.346, "b": 29.423, "c": 6.335}, "sites": [["Co", "4a", 0, 0.25, 0.25], ["Co", "8f", 0, 0.0909, 0.25], ["Ga", "8f", 0, 0.0113, 0.25], ["Ga", "8f", 0, 0.171, 0.25], ["Ga", "16i", 0.1477, 0.1274, 0.6006], ["Ga", "16i", 0.1539, 0.2175, 0.5959], ["Ga", "16i", 0.1612, 0.0617, 0.9112]], "relaxed_in": "r²SCAN", "starting_structure": "a guess, made by putting other elements into another crystal's structure, and relaxing or resizing it with learned potentials"}, "ground_state": {"method": "r²SCAN", "program": "dft", "energy_above_hull_meV_per_atom": 15, "magnetic_order": "none"}, "notes_on_the_results": {"notes": ["By Löwdin's projections, Ga1's p orbital along the axis of Vzz holds 0.80 electrons, and the two across it 0.60 each on average; Ga2's p orbital along the axis of Vzz holds 0.86 electrons, and the two across it 0.60 each on average; Ga5's p orbital along the axis of Vzz holds 0.56 electrons, and the two across it 0.73 each on average. These counts move charge from anions to cations, so they compare only between sites with like neighbours, and to about 0.03 electron. In our tests such counts followed large changes of a gradient, but not always those of about 10%.", "At Co1 and Co2, a coarser mesh of k-points may change the gradient by up to a quarter, or by 0.04 × 10²¹ V/m² where it is small."]}, "run_times": {"this_property": ["r²SCAN single point with electric field gradients, 2 runs (38 atoms): 42 s (100 k-points) and 94 s (160 k-points) on 16 vCPUs (AMD EPYC).", "r²SCAN single point (38 atoms, 144 k-points): 90 s on 16 vCPUs (AMD EPYC).", "Together these used 60 vCPU-minutes."]}}